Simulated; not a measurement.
{"formula": "Mg3SnN", "space_group": "Pm-3m", "property": "relaxed structure and formation energy", "method": {"name": "r²SCAN", "program": "dft", "known_error": "On compounds other than oxides and halides in our tests, it missed measured formation enthalpies by 0.06 eV per atom and volumes by 1.6% on average. Its competing phases and elements may have used any of our builds. Put on one zero, their energies agreed within 0.13 meV per atom in nine of ten, but about one magnetic run in fifty ended in another state."}, "notes": ["A learned potential took the relaxation's first steps, and DFT finished it. No distortion of lower symmetry was looked for, except any that an order of spins or orbitals brings, so the crystal may be unstable against one.", "The values with spin–orbit coupling rest on a further run, with no atom moved. All the others leave it out.", "The hull is built from a list of measured and predicted phases of these elements, in the same method. Most of those were relaxed by a learned potential and then loosely by DFT, which in a few left the potential's cell as it was.", "The states at the Fermi level are averaged over about 0.1 eV.", "The formation energy is relative to hcp Mg, grey Sn and N₂ molecules.", "Our list of phases has no other structure of this formula, so none was compared."], "structure": {"cell": {"a": 4.359}, "sites": [["Mg", "3c", 0, 0.5, 0.5], ["Sn", "1a", 0, 0, 0], ["N", "1b", 0.5, 0.5, 0.5]], "relaxed_in": "r²SCAN", "before_relaxation": {"source": "a calculated one from the Alexandria database", "space_group": "Pm-3m", "cell": {"a": 4.395}, "sites": [["Mg", "3c", 0, 0.5, 0.5], ["Sn", "1a", 0, 0, 0], ["N", "1b", 0.5, 0.5, 0.5]]}}, "values": {"formation_energy_eV_per_atom": -0.487, "energy_above_hull_meV_per_atom": 91, "cohesive_energy_eV_per_atom": 3.12, "band_gap_eV": 0.0, "states_at_fermi_level_per_eV_per_atom": 0.58, "unenhanced_sommerfeld_coefficient_mJ_per_K2_per_mol_of_atoms": 1.37, "density_g_per_cm3": 4.12, "volume_Å3_per_atom": 16.57, "magnetic_order": "none", "list_of_orders": [{"order": "parallel spins (0.2 μB on Sn)", "energy_meV_per_magnetic_atom": -2.6}, {"order": "no moments", "energy_meV_per_magnetic_atom": 0}], "formation_energy_with_spin_orbit_eV_per_atom": -0.49, "band_gap_with_spin_orbit_eV": 0.0, "states_at_fermi_level_with_spin_orbit_per_eV_per_atom": 0.58, "dimensions_of_bonding": 3, "is_polar": false, "nearest_neighbours_Å": {"Mg–N": 2.18, "Mg–Sn": 3.08}, "neighbours": {"Mg": "2 N at 2.18 Å (180° apart), 8 Mg at 3.08 Å and 4 Sn at 3.08 Å", "Sn": "12 Mg at 3.08 Å [cuboctahedron]", "N": "6 Mg at 2.18 Å [NMg₆ octahedron]"}, "lowest_mixture_of_other_formulas": [{"formula": "Mg3N2", "space_group": "Ia-3", "share_of_atoms": 0.5, "formation_energy_eV_per_atom": -0.922, "structure_is_from": "the Materials Project"}, {"formula": "Mg2Sn", "space_group": "Fm-3m", "share_of_atoms": 0.45, "formation_energy_eV_per_atom": -0.26, "structure_is_from": "the Materials Project"}, {"formula": "Sn", "share_of_atoms": 0.05}], "energy_above_that_mixture_meV_per_atom": 91}, "notes_on_the_results": {"notes": ["This is the lowest state found from five collinear starts. The list's distances and energies, per Sn, are from rougher runs with fewer k-points, on the structure relaxed from parallel spins. With the two compared states relaxed and with the full k-points, none of them keeps its moments."]}, "run_times": {"relaxation_and_ground_state": ["The learned potential PET-MAD, first guess at the structure, which DFT may not use (5 atoms): 15 s on 4 vCPUs (AMD EPYC).", "r²SCAN single point, 11 runs: from 3 s (5 atoms, 500 k-points, light settings) to 12 s (5 atoms, 1,024 k-points, spin-polarised) on 4 vCPUs (AMD EPYC), summing to 83 s.", "r²SCAN relaxation (5 atoms, 500 k-points, 4 steps): 8 s on 4 vCPUs (AMD EPYC).", "r²SCAN single point with band energies (5 atoms, 9×9×9 k-mesh, bands at 118 k-points): 8 s on 4 vCPUs (AMD EPYC).", "r²SCAN single point with density of states (5 atoms, 256 k-points, 2,048-point k-mesh for the density of states): 8 s on 4 vCPUs (AMD EPYC).", "r²SCAN+SOC single point with density of states (5 atoms, 256 k-points, 2,048-point k-mesh for the density of states): 8 s on 16 vCPUs (AMD EPYC).", "Together these used 10 vCPU-minutes."]}}